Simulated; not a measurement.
{"formula": "CrAm2TaO6", "space_group": "C2/m", "property": "relaxed structure and formation energy", "method": {"name": "r²SCAN+U (U = 1 eV on Cr)", "program": "dft", "known_error": "On oxides and halides with a U in our tests, it missed measured formation enthalpies by 0.03 eV per atom and volumes by 1% on average."}, "notes": ["DFT took every step of the relaxation. No distortion of lower symmetry was looked for, except any that an order of spins or orbitals brings, so the crystal may be unstable against one.", "The hull is built from a list of measured and predicted phases of these elements, in the same method. Most of those were relaxed by a learned potential and then loosely by DFT, which in a few left the potential's cell as it was.", "The energies of the metals with a U, and of O₂, F₂ and Cl₂, each have a shift that is fitted to measured formation enthalpies.", "The density takes Am's mass number as 243.", "A label such as O1 counts that element's sites, in the structure's order.", "Nearly all the compounds of Am from which the hull is built are copies of like elements' compounds, so a missing competing phase is likelier than usual.", "A partly filled 5f shell has several states in r²SCAN, and a calculation can end in one that is up to 0.1 eV per atom above the lowest, with another gap and another ranking of the magnetic orders. In our tests against measurement, r²SCAN bound trivalent americium too weakly, by about 0.8 eV for each Am atom, and tetravalent by 0.4. So it can make americium divalent where it really isn't.", "The moments on americium are the spins alone, without the orbital moment. In trivalent americium, the usual kind, the orbital moment cancels the spin, so americium may really have no moment.", "Americium has no stable isotope, so this crystal is radioactive.", "r²SCAN+U can choose the wrong magnetic order, or give one to a crystal that really has none."], "caution": "Some of these results are doubtful; see the notes after them.", "values": {"formation_energy_eV_per_atom": -3.046, "energy_above_hull_meV_per_atom": 31, "band_gap_eV": 0.0, "states_at_fermi_level_per_eV_per_atom": 0.08, "unenhanced_sommerfeld_coefficient_mJ_per_K2_per_mol_of_atoms": 0.18, "density_g_per_cm3": 11.06, "volume_Å3_per_atom": 12.24, "magnetic_order": "ferrimagnetic", "kind_of_order_is_decided_in_this_method": true, "net_moment_μB_per_formula_unit": 11.0, "formation_energy_with_spin_orbit_eV_per_atom": -3.019, "band_gap_with_spin_orbit_eV": 0.0, "states_at_fermi_level_with_spin_orbit_per_eV_per_atom": null, "dimensions_of_bonding": 3, "is_polar": false, "nearest_neighbours_Å": {"Cr–O": 1.99, "Ta–O": 2.0, "Am–O": 2.49}, "neighbours": {"Cr": "6 O at 1.99 Å [CrO₆ octahedron]", "Am": "11 O at 2.49 to 3.01 Å [1 more O at 3.13 Å]", "Ta": "6 O at 2.00 Å [TaO₆ octahedron]", "O1": "1 Cr at 1.99 Å, 1 Ta at 2.00 Å (Cr–O–Ta 159°) and 3 Am (1 at 2.49 and 2 at 2.81 Å)", "O2": "1 Cr at 1.99 Å, 1 Ta at 2.00 Å (Cr–O–Ta 164°) and 4 Am (2 at 2.57 to 2.58 and 2 at 2.99 to 3.01 Å)"}, "shortest_distances_of_other_pairs_Å": {"Am–Ta": 3.39, "Cr–Am": 3.39, "Am–Am": 3.89, "Cr–Ta": 3.92}, "lowest_mixture_of_other_formulas": [{"formula": "AmTaO4", "space_group": "P2_1/c", "share_of_atoms": 0.4, "formation_energy_eV_per_atom": -3.38, "structure_is_by_analogy": true}, {"formula": "Am3TaO7", "space_group": "Cmcm", "share_of_atoms": 0.367, "formation_energy_eV_per_atom": -3.388, "structure_is_by_analogy": true}, {"formula": "CrAmO3", "space_group": "Pnma", "share_of_atoms": 0.167, "formation_energy_eV_per_atom": -2.897, "structure_is_by_analogy": true}, {"formula": "Cr", "share_of_atoms": 0.067}], "energy_above_that_mixture_meV_per_atom": 31}, "structure": {"cell": {"a": 9.639, "b": 5.553, "c": 5.616, "beta": 125.51}, "sites": [["Cr", "2a", 0, 0, 0], ["Am", "4i", 0.2513, 0, 0.7591], ["Ta", "2d", 0, 0.5, 0.5], ["O", "4i", 0.2497, 0, 0.3143], ["O", "8j", 0.0347, 0.2493, 0.7849]], "relaxed_in": "r²SCAN+U (U = 1 eV on Cr)", "before_relaxation": {"source": "a guess, made by putting other elements into another crystal's structure, with its cell estimated from like compounds, by learned potentials and a fit to DFT's volumes", "space_group": "C2/m", "cell": {"a": 9.899, "b": 5.713, "c": 5.748, "beta": 125.47}, "sites": [["Cr", "2a", 0, 0, 0], ["Am", "4i", 0.2508, 0, 0.7564], ["Ta", "2d", 0, 0.5, 0.5], ["O", "4i", 0.2494, 0, 0.3122], ["O", "8j", 0.0339, 0.249, 0.7844]]}}, "notes_on_the_results": {"notes": ["The values with spin–orbit coupling rest on a further run, with no atom moved and the spins started along c. All the others leave it out. With Pa to Cm we haven't tested the coupling's effect on the formation energy against measurement, and it can differ much between functionals and between programs. The states vary steeply with energy near the Fermi level, so their average can be far from the density at that level itself.", "The states at the Fermi level are averaged over about 0.1 eV. Its bands overlap so little that this average may be what gives it most of them, so they and the Sommerfeld coefficient are only rough.", "Through its 6 O, Cr shares faces with 6 Am, edges with 2 Am, and corners with 6 Ta. Through its 11 O, Am shares faces with 3 Cr, 4 Am and 3 Ta, edges with 1 Cr, 2 Am and 1 Ta, and corners with 10 Am. Through its 6 O, Ta shares faces with 6 Am, edges with 2 Am, and corners with 6 Cr.", "The formation energy is relative to Cr's fitted energy, distorted double hcp Am (antiferromagnetic in r²SCAN, unlike the real metal), bcc Ta and O₂'s fitted energy.", "Another structure of this formula, one built by analogy with a form of Ca₂CrTaO₆, in space group P2_1/c, lies 1 meV per atom below the crystal, which counts as a tie, and has nearly the same volume.", "The relaxed crystal is itself among the listed phases, one built by analogy with a form of Sr₂CrTaO₆.", "The lowest calculated mixture of competing phases rests on the fitted energy of Cr, with which that metal's compounds are usually off by 0.1 eV for each of its atoms, and seldom by over 0.3. Alloys and other metal-rich compounds of Cr are left out in r²SCAN+U, and one of them might lower the mixture.", "Occupations of the d shells' natural orbitals, out of 1 for each spin, with U = 1 eV on Cr: Cr, majority 0.98 × 3, 0.27 × 2 and minority 0.23 × 2, 0.14 × 2, 0.12.", "The electrons with a U may settle in several states, and this is the lowest that a search found in this cell.", "Any gap is under 0.05 eV, as the valence and conduction bands touch or nearly do. r²SCAN puts the filled 5f levels of americium too high and the empty ones too low, which can close a gap, and then makes its magnetic order unreliable.", "With spin–orbit coupling it has no gap, as the valence and conduction bands, of both spins together, overlap by at least 0.10 eV. Without it there is none, as they touch.", "The crystal comes out as a metal with its U, which suits insulators: a U favours moments, and an order of charges or orbitals that would open a gap can be missed."]}, "run_times": {"relaxation_and_ground_state": ["r²SCAN+U single point, 15 runs (10 atoms, spin-polarised): from 9 s (48 k-points, light settings) to 72 s (180 k-points, light settings) on 4 vCPUs, summing to 11 min.", "r²SCAN+U single point, 12 runs (spin-polarised): from 8 s (20 atoms, 72 k-points, light settings) to 75 s (10 atoms, 700 k-points) on 16 vCPUs, summing to 5.0 min.", "r²SCAN+U search for the lowest filling of the orbitals, 2 runs (10 atoms, 3×3×3 k-mesh, spin-polarised, light settings): 11 to 20 s each on 4 vCPUs (Intel Xeon).", "r²SCAN+U relaxation, 2 runs (10 atoms, 300 k-points, spin-polarised): 84 s (6 steps) and 2.7 min (7 steps) on 16 vCPUs (Intel Xeon).", "r²SCAN+U single point with band energies, 3 runs (10 atoms, 700 k-points, spin-polarised): from 62 s (bands at 17 k-points) to 80 s (bands at 476 k-points) on 16 vCPUs (Intel Xeon), summing to 3.4 min.", "r²SCAN+U single point with density of states (10 atoms, 162 k-points, 1,296-point k-mesh for the density of states, spin-polarised): 49 s on 16 vCPUs (Intel Xeon).", "r²SCAN+U+SOC single point with density of states (10 atoms, 162 k-points, 1,296-point k-mesh for the density of states): 3.5 min on 16 vCPUs (Intel Xeon).", "r²SCAN+U+SOC single point with band energies (10 atoms, 162 k-points, bands at 18 k-points): 61 s on 16 vCPUs (AMD EPYC).", "Together these used 5.5 vCPU-hours."]}}